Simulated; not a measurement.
{"formula": "C12H32CuLi2O18", "space_group": "P1", "property": "Bader charges", "method": {"name": "r²SCAN+rVV10, with Bader's analysis of the density", "program": "our DFT code", "known_error": "In our tests on over 100 crystals, our DFT code's and VASP's mean charges of an element differed by 0.01 e in the median, and by about 0.3 e at most, in perchlorates, where our DFT code's match a calculation with all the electrons."}, "notes": ["Sites are numbered by element in the order of the structure's list, and are given only where an element's atoms differ by 0.05 e or more.", "A Bader charge is not an oxidation state: in a salt it's usually smaller, and in an alloy it also counts how the atoms share the space.", "Our own script averages the atoms' charges, and gives any maximum of the density on a bond between two like atoms of a non-metal or metalloid to those atoms.", "The remaining notes are on the crystal's structure and ground state.", "r²SCAN binds monovalent Cu in oxides too weakly against divalent Cu and the metal, by about 0.1 eV for each Cu atom in our test against measurement. So it makes Cu₂O unstable against CuO and Cu, though the real one is stable.", "Without a U, the gap in r²SCAN+rVV10 of a compound with moments on an open d shell can be several times too narrow.", "r²SCAN+rVV10 can choose the wrong magnetic order, or give one to a crystal that really has none."], "caution": "The crystal's structure or ground state is in some doubt; see the notes after the results.", "structure": {"cell": {"a": 7.592, "b": 8.759, "c": 9.479, "alpha": 66.64, "beta": 85.88, "gamma": 63.63}, "sites": [["Li", "1a", 0.0021, -0.0008, -0.0043], ["Li", "1a", 0.2893, 0.153, 0.2692], ["Cu", "1a", 0.6446, 0.075, 0.1354], ["H", "1a", 0.1354, 0.7291, 0.3239], ["H", "1a", 0.0842, 0.2616, 0.4504], ["H", "1a", 0.1653, 0.0741, 0.7646], ["H", "1a", 0.1574, 0.4436, 0.9263], ["H", "1a", 0.1439, 0.6624, 0.6637], ["H", "1a", 0.2217, 0.7618, 0.7642], ["H", "1a", 0.2875, 0.1517, 0.5517], ["H", "1a", 0.2623, 0.5803, 0.0695], ["H", "1a", 0.3445, 0.9214, 0.144], ["H", "1a", 0.3543, 0.8282, 0.0298], ["H", "1a", 0.377, 0.2054, 0.7702], ["H", "1a", 0.3966, 0.3766, 0.4547], ["H", "1a", 0.478, 0.3235, 0.3122], ["H", "1a", 0.5134, 0.0074, 0.7796], ["H", "1a", 0.517, 0.6937, 0.4181], ["H", "1a", 0.6064, 0.7225, 0.8918], ["H", "1a", 0.6505, 0.8276, 0.5441], ["H", "1a", 0.6405, 0.4554, 0.1156], ["H", "1a", 0.6618, 0.3094, 0.7326], ["H", "1a", 0.6551, 0.689, 0.1592], ["H", "1a", 0.6975, 0.423, 0.3749], ["H", "1a", 0.7136, 0.1423, 0.5186], ["H", "1a", 0.7908, 0.446, 0.8632], ["H", "1a", 0.8013, 0.8424, 0.9417], ["H", "1a", 0.8092, 0.8891, 0.7589], ["H", "1a", 0.8638, 0.4436, 0.6045], ["H", "1a", 0.8866, 0.9677, 0.5071], ["H", "1a", 0.9473, 0.5522, 0.6898], ["H", "1a", 0.9413, 0.328, 0.2267], ["H", "1a", 0.9518, 0.2262, 0.121], ["H", "1a", 0.993, 0.0639, 0.6917], ["H", "1a", 1.0335, 0.5761, 0.1936], ["C", "1a", 0.2559, 0.636, 0.7479], ["C", "1a", 0.2865, 0.4692, 0.8998], ["C", "1a", 0.3753, 0.4671, 0.0412], ["C", "1a", 0.5555, 0.5049, 0.0044], ["C", "1a", 0.5672, 0.3929, 0.7938], ["C", "1a", 0.6131, 0.7563, 0.3571], ["C", "1a", 0.6899, 0.3872, 0.9194], ["C", "1a", 0.7424, 0.7493, 0.4788], ["C", "1a", 0.7439, 0.6435, 0.2673], ["C", "1a", 0.9036, 0.5556, 0.5808], ["C", "1a", 0.9189, 0.6886, 0.2218], ["C", "1a", 1.0108, 0.6971, 0.3561], ["O", "1a", 0.0297, 0.2657, 0.1658], ["O", "1a", 0.0372, 0.0731, 0.7806], ["O", "1a", 0.07, 0.5297, 0.4927], ["O", "1a", 0.2165, 0.1613, 0.4642], ["O", "1a", 0.2654, 0.891, 0.0909], ["O", "1a", 0.3839, 0.115, 0.7314], ["O", "1a", 0.4334, 0.2935, 0.167], ["O", "1a", 0.4358, 0.317, 0.8661], ["O", "1a", 0.444, 0.5764, 0.6881], ["O", "1a", 0.4909, 0.6995, 0.9204], ["O", "1a", 0.4988, 0.9414, 0.2532], ["O", "1a", 0.5123, 0.3468, 0.4012], ["O", "1a", 0.762, 0.8254, 0.8521], ["O", "1a", 0.7977, 0.2028, 0.0253], ["O", "1a", 0.8138, 0.4465, 0.3531], ["O", "1a", 0.84, 0.0333, 0.5748], ["O", "1a", 0.864, 0.8384, 0.3975], ["O", "1a", 0.8536, 0.8617, 0.0954]], "relaxed_in": "r²SCAN+rVV10", "starting_structure": "a measured one from the Crystallography Open Database"}, "values": {"mean_charges_e": {"Li": 0.9, "Cu": 1.18, "H": 0.37, "C": 0.58, "O": -1.22}, "charges_of_unlike_sites_e": {"H1": 0.09, "H2": 0.62, "H3": 0.63, "H4": 0.08, "H5": 0.03, "H6": 0.08, "H7": 0.63, "H8": 0.02, "H9": 0.63, "H10": 0.62, "H11": 0.63, "H12": 0.61, "H13": 0.65, "H14": 0.62, "H15": 0.04, "H16": 0.63, "H17": 0.07, "H18": 0.01, "H19": 0.06, "H20": 0.03, "H21": 0.63, "H22": 0.63, "H23": 0.01, "H24": 0.64, "H25": 0.63, "H26": 0.07, "H27": 0.62, "H28": 0.02, "H29": 0.61, "H30": 0.64, "H31": 0.63, "H32": 0.02, "C1": 0.44, "C2": 0.41, "C3": 0.59, "C4": 0.51, "C5": 0.98, "C6": 0.59, "C7": 0.59, "C8": 0.42, "C9": 0.48, "C10": 0.44, "C11": 0.59, "C12": 0.96, "O1": -1.3, "O2": -1.29, "O3": -1.1, "O4": -1.28, "O5": -1.31, "O6": -1.26, "O7": -1.22, "O8": -1.1, "O9": -1.1, "O10": -1.2, "O11": -1.22, "O12": -1.26, "O13": -1.29, "O14": -1.22, "O15": -1.2, "O16": -1.26, "O17": -1.1, "O18": -1.22}, "mean_basin_volumes_Å3": {"Li": 3.0, "Cu": 11.4, "H": 3.7, "C": 6.3, "O": 16.2}}, "ground_state": {"method": "r²SCAN+rVV10", "program": "our DFT code", "energy_above_hull_meV_per_atom": 178, "magnetic_order": "ferromagnetic", "kind_of_order_is_decided_in_this_method": false}, "notes_on_the_results": {"notes": ["The remaining notes are on the crystal's structure and ground state.", "Its volume ends 7% smaller than in the measured structure from which it began. The calculation leaves out thermal and zero-point expansion.", "The magnetic order is undecided, since the lowest states are too close to rank with confidence. The spins lie 7.6 Å or more apart and hardly couple, so they would be paramagnetic at all but the lowest temperatures.", "The gap depends on the order: in r²SCAN+rVV10 and on the same k-points, another state, with opposed spins and no net moment, has a gap that is 0.07 eV wider."]}, "run_times": {"this_property": ["Our DFT code, r²SCAN+rVV10 single point with Bader charges (65 atoms, 80 k-points, spin-polarised): 2.2 min on 16 vCPUs (AMD EPYC)."]}}